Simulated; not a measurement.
{"material": "amorphous Zn₄₆Ga₃₅Sn₁₉ oxide", "nominal_atomic_percent": {"Ga": 14.8, "O": 57.72, "Sn": 8.03, "Zn": 19.45}, "how_its_cells_were_made": "The learned potential PET-MAD-S 1.6 cooled 6 melts of about 99 atoms (starting temperature 3000 to 3900 K) at 67 to 210 K/ps, with its pressure corrected to DFT's, to 45% of their starting temperature, and then to 300 K in a few ps. VASP, in r²SCAN+rVV10 without spin, then relaxed each glass's atoms and volume at 0 K. Springs kept the hot anions from pairing. So fast a quench leaves more disorder than a real glass has, and the composition may really crystallise or unmix.", "cell": "Number 2 of 6. One cell's values scatter about the glass's.", "atoms_in_the_cell": {"Ga": 16, "O": 60, "Sn": 8, "Zn": 20}, "structure": {"method": "A learned potential's quench, last relaxed in r²SCAN+rVV10 by our DFT code.", "cubic_cell_side_angstrom": 10.892, "positions_angstrom": {"Ga": [[7.81, 10.09, 1.32], [6.58, 4.84, 6.83], [2.44, 2.41, 5.92], [9.82, 0.79, 6.72], [7.5, 10.46, 4.92], [10.01, 3.63, 1.64], [9.64, 3.6, 7.38], [1.65, 10.58, 7.18], [10.55, 3.29, 4.61], [6.86, 2.79, 1.32], [7.39, 7.46, 5.93], [10.66, 9.63, 0.43], [2.3, 4.08, 3.25], [8.67, 7.22, 0.39], [5.18, 3.03, 4.23], [0.73, 3.94, 10.26]], "O": [[7.96, 1.1, 1.32], [4.66, 10.2, 10.69], [6.19, 3.48, 5.71], [5.13, 2.01, 1.6], [10.39, 7.97, 5.01], [2.79, 3.68, 7.17], [8.25, 4.15, 1.49], [6.66, 8.85, 4.91], [7.57, 8.74, 0.14], [7.34, 0.14, 9.51], [9.85, 4.67, 3.54], [10.17, 2.73, 0.01], [6.38, 3.81, 2.96], [6.41, 9.87, 2.46], [10.84, 4.67, 6.11], [9.56, 9.77, 1.92], [4.48, 7.34, 9.46], [10.74, 10.11, 7.05], [2.89, 6.36, 6.71], [5.94, 6.54, 6.55], [6.33, 6.61, 2.78], [10.28, 2.22, 2.88], [7.95, 0.17, 6.65], [1.14, 1.39, 6.7], [5.27, 1.45, 7.44], [1.93, 2.52, 10.28], [7.45, 6.27, 10.32], [2.97, 10.0, 6.1], [8.12, 4.52, 7.75], [10.29, 7.94, 10.7], [3.99, 4.53, 3.89], [2.31, 10.44, 8.89], [3.86, 1.8, 4.81], [0.44, 6.99, 7.88], [8.15, 6.05, 5.0], [4.49, 2.07, 9.8], [8.34, 8.17, 7.3], [9.39, 1.89, 8.21], [1.64, 5.77, 3.55], [1.19, 10.76, 3.79], [2.35, 2.66, 2.06], [4.09, 4.72, 0.74], [1.4, 10.52, 0.95], [7.21, 2.83, 10.34], [6.89, 1.2, 4.27], [0.04, 4.16, 8.58], [3.81, 10.03, 2.78], [1.96, 5.42, 9.61], [5.46, 4.66, 8.38], [9.26, 10.67, 4.39], [4.18, 7.93, 4.76], [9.45, 2.42, 5.77], [9.13, 6.75, 2.11], [0.87, 8.22, 2.46], [10.24, 0.06, 10.13], [1.44, 3.03, 4.49], [4.03, 7.51, 1.88], [5.51, 9.5, 8.0], [2.25, 8.0, 10.79], [0.42, 4.82, 1.04]], "Sn": [[1.44, 5.24, 7.54], [7.91, 5.39, 3.08], [8.78, 1.52, 10.08], [3.59, 2.81, 0.49], [5.35, 8.34, 3.23], [10.64, 9.41, 3.69], [5.35, 0.38, 9.11], [2.55, 8.91, 1.66]], "Zn": [[0.25, 6.36, 2.25], [4.88, 5.4, 2.35], [6.2, 7.77, 10.06], [4.38, 3.08, 8.12], [10.2, 6.11, 5.0], [4.53, 8.94, 6.41], [0.81, 7.12, 9.73], [8.61, 1.35, 3.29], [3.08, 10.88, 4.41], [7.17, 4.57, 9.54], [6.8, 1.76, 6.32], [3.01, 6.41, 4.79], [3.4, 6.27, 10.71], [1.08, 1.21, 2.42], [4.45, 6.28, 7.83], [1.26, 0.74, 10.01], [3.46, 9.04, 9.54], [10.25, 8.26, 7.01], [7.57, 9.71, 8.08], [5.03, 0.11, 1.56]]}}, "density": {"method": "The volume that VASP's r²SCAN+rVV10 gave after the learned potential's quench.", "known_error": "It was 4% from the measured density (root mean square) in 45 oxide glasses and dense films.", "g_per_cm3": 5.57}, "thermal_conductivity": {"method": "Calculated by the harmonic theory of Allen and Feldman, in r²SCAN+rVV10 without spin, by our plane-wave PAW DFT code. That relaxed the cell's atoms again at its volume, to 0.003 eV/Å, and found its force constants by perturbation theory, at 500 eV and Γ. They were interpolated to 4×4×4 wavevectors, with the long-ranged forces of the Born charges. A mode's diffusivity sums its couplings to the others by the heat flux, and we gave that sum's delta function a Gaussian's standard deviation of 0.94 meV, which is four spacings of the lower half of the modes. The modes have Bose–Einstein statistics, and the structure is frozen at every temperature. Anharmonicity, the long free paths of sound waves, any electrons' heat and a film's interfaces are left out.", "known_error": "It usually reads low, and it failed its check on films. For about 55 bulk oxide glasses at room temperature, it gave a median 0.8 of the measured value, and 0.65 to 1.1 for eight in ten. About a quarter of those were measured as diffusivities, which we multiplied by our own heat capacities. For 19 oxide and nitride films the median was 0.8 too, but that range was 0.5 to 1.6, and it predicted the changes between one laboratory's films no better than assuming none. In–Zn and In–Ga–Zn oxides read 0.45 to 0.75, and no oxide of Hf or Zr could be checked. Other temperatures are nearly unchecked, and the cold values can be much lower still, as Si₃N₄'s was at 100 K.", "cautions": ["Some of these results are doubtful; see the notes after them."], "at_300_k_w_per_m_k": 0.834, "along_x_y_and_z_at_300_k_w_per_m_k": [0.829, 0.888, 0.786], "by_temperature_w_per_m_k": {"100 K": 0.5, "150 K": 0.64, "200 K": 0.73, "250 K": 0.792, "300 K": 0.834, "400 K": 0.886, "500 K": 0.915, "600 K": 0.932}, "notes_on_the_results": {"cautions": ["In this cell, some interpolated modes away from Γ are imaginary, and are left out.", "It had an imaginary mode of 4.6 cm⁻¹ at Γ, and was pushed along that and relaxed again."]}}, "dielectric_response": {"method": "Perturbation theory in r²SCAN+rVV10 by our DFT code, on a shifted 2×2×2 mesh, with the ions' part from the harmonic modes at Γ. One soft mode can dominate that part in a cell.", "known_error": "These weren't themselves checked against measurements. In 356 oxide cells both constants were a median 2% above those of a method in VASP, whose static constant erred by about 25% against measured oxides. That one was 1.6 to 1.8 times too high for five of nine films with much La or Zr, and only 0.4 to 0.6 of the four highest measured constants, those of Nb₂O₅, SrTa₂O₆, LaLuO₃ and a bismuth borate.", "electronic_dielectric_constant": 3.94, "static_dielectric_constant": 34.1, "mean_born_charges_e": {"Ga": 2.91, "O": -2.01, "Sn": 3.92, "Zn": 2.13}}, "notes_on_the_results": {"remarks": ["1 of the 6 melts showed Bragg peaks at first, and ended amorphous only when cooled again, faster."]}, "run_times": ["r²SCAN+rVV10 relaxation, perturbation theory with a field and Allen–Feldman sums in our DFT code (104 atoms): 1,477 s on 16 vCPUs (AMD EPYC)."]}